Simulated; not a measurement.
{"step": "cyclo[C(CHCH)CCHCHCH]* + O* → cyclo[C(CCH)CCHCHCH]* + OH*", "face": "Rh(211)", "about": "Part of a network of reactions for the thermal atomic layer deposition of Rh on itself. The slab was cut from the crystal at rev-vdW-DF2's lattice (a = 3.811 Å), and is 8.4 Å thick, with its lowest 50% of atoms held. It has (111) terraces three atoms wide, between (100) steps. In rev-vdW-DF2's tests of this slab with Cl, CO and an adatom, a finer k-mesh than the energies' moved an energy of adsorption by up to 0.02 eV (1.3%), a wider cell (where the site was the same) by 0.006 eV (0.4%), and more held layers by 0.03 eV (1.7%), where the percentages are of those energies' mean size. The clean slab has no moment in rev-vdW-DF2, but r²SCAN+rVV10 has a magnetic state that is 2 meV an atom lower, which isn't used.", "method": "Plane-wave PAW DFT in our DFT code. rev-vdW-DF2 made the structures and vibrations, from starts that learned potentials proposed, and r²SCAN+rVV10, optB88-vdW and RPBE are single points on those structures. optB88-vdW is close kin to rev-vdW-DF2, so their agreement shows little, and RPBE has no dispersion, so it binds large fragments too weakly. A star marks what is adsorbed. Each fragment is alone in its cell on a clean face, where a film that grows is crowded and rough. Energies are electronic, with no zero-point energy unless they say so. The slab is Rh72, with its lowest 36 atoms held, in a cell of 1.07 nm² by 25 Å, with a dipole correction. Its k-mesh is 2×2 shifted for structures and 3×3 for energies, which are extrapolated from a Gaussian smearing of 0.2 eV. Each energy had a search for lower electronic states. rev-vdW-DF2's also tested for a magnet, and the other methods have spin only where it found one. Wavenumbers are with the slab held still, so by the reduced mass the stretch of a bond to one of its atoms is too low, by up to about half where that atom is much the lighter. Reactants and products are each at their lowest found, and apart, from runs that aren't among those timed here. Atoms count as bonded within 1.22 times the sum of their covalent radii plus 0.1 Å, and hollows of different stacking aren't told apart.", "search": "The learned potential PET-MAD began 18 scans and 40 guesses with the bonds half made, and refined the lowest, which it also tried at 24 other places. Another learned potential climbed from 32 copies of the lowest tops. DFT tried 4 of the lowest paths, and a lower one may exist. Moves between sites and conformers are taken to be faster than the step. One calculator jumped between all these structures, which is the likely cause of any warning on its trajectory's energy.", "known_errors": ["Against 15 barriers of small molecules on Ru, Rh, Ir and NiAl, derived from measurements (three are those of functionals that match molecular beams, one of them RPBE), the mean absolute error was 0.41 eV (46% of the mean size) in rev-vdW-DF2, 0.50 (55%) in r²SCAN+rVV10, 0.35 (39%) in optB88-vdW and 0.16 (18%) in RPBE. On average rev-vdW-DF2 put the 7 from the gas 0.56 eV (77%) too low, the 5 splittings on the surface 0.29 eV (31%) too low and the 3 recombinations 0.28 eV (22%) too high. In rev-vdW-DF2, 29 differences between them of over 0.2 eV (0.87 on average) were 58% off, and 86% had the right sign. So rev-vdW-DF2 missed our pass mark (0.2 eV and 25%, with differences under 50% off and 85% right in sign). RPBE met it. Trends between faces are barely tested. No measured case had a halogen, a precursor or a large ligand, or was on Mo or a silicide.", "A random 162 steps were searched again on PET-MAD alone, about three times as hard and from another seed. In rev-vdW-DF2 its top was over 0.1 eV lower (about 14% of a typical barrier) in 24, and that much higher in 11. Only 10 of the lower ones were converged saddles that lead to the products, and those were at most 0.5 eV lower.", "As a test of the program alone, VASP made r²SCAN+rVV10 single points on the same structures for 1099 steps of smaller fragments without spin. Its barriers differed from our DFT code's by a mean 0.004 eV (0.6% of their mean size), and by at most 0.03."], "outcome": "The top is a saddle that was converged on DFT's forces, with a negative curvature along its mode. DFT relaxations from its two sides gave the structures before and after it. Those could stop at 0.05 eV/Å, so either may be a shelf and no true minimum.", "top_above_the_reactants_eV": {"rev-vdW-DF2": 1.36, "r²SCAN+rVV10": 1.42, "optB88-vdW": 1.44, "RPBE": 1.48, "range": "0.12 eV, 8% of their mean size (0.08 eV without RPBE)"}, "reaction_energy_eV": {"rev-vdW-DF2": -0.32, "r²SCAN+rVV10": -0.45, "optB88-vdW": -0.27, "RPBE": -0.3, "range": "0.18 eV, 54% of their mean size (0.18 eV without RPBE)", "signs": "agree"}, "rates": {"about": "By transition-state theory, at kT/h over the highest in free energy of the top and the two sides, with no tunnelling, diffusion or count of equivalent paths. Where two fragments meet, a constant is per site, and is to be multiplied by both coverages. The adsorbate's atoms vibrate harmonically on a rigid slab, with imaginary modes and those under 50 cm⁻¹ raised to that, which understates the entropy of what is loosely bound.", "°C": [200, 300, 400], "forward": {"rev-vdW-DF2_zero_point_change_to_the_top_eV": -0.18, "rev-vdW-DF2_prefactor_over_the_top_at_300_°C_per_s": "1.9e+13", "log10_rate_constant_per_s": {"rev-vdW-DF2": [0.6, 2.9, 4.5], "r²SCAN+rVV10": [0.0, 2.4, 4.1], "optB88-vdW": [-0.2, 2.2, 3.9], "RPBE": [-0.7, 1.8, 3.6], "range": [1.3, 1.1, 0.9], "range_without_RPBE": [0.8, 0.7, 0.6]}}, "backward": {"rev-vdW-DF2_zero_point_change_to_the_top_eV": -0.18, "rev-vdW-DF2_prefactor_over_the_top_at_300_°C_per_s": "9.9e+12", "log10_rate_constant_per_s": {"rev-vdW-DF2": [-3.0, -0.2, 1.8], "r²SCAN+rVV10": [-5.0, -1.8, 0.4], "optB88-vdW": [-3.4, -0.5, 1.6], "RPBE": [-4.1, -1.1, 1.1], "range": [2.0, 1.6, 1.4], "range_without_RPBE": [2.0, 1.6, 1.4]}}}, "in_rev-vdW-DF2": {"apart": {"cyclo[C(CHCH)CCHCHCH]*": "C to 2 Rh (×2); C to 1 Rh (×4); C to 3 Rh", "O*": "O to 2 Rh", "cyclo[C(CCH)CCHCHCH]*": "C to 2 Rh (×3); C to 1 Rh (×3); C to 3 Rh", "OH*": "O to 2 Rh"}, "along_the_path": {"before": {"eV_against_the_top_on_the_structures_mesh": -1.41, "parting_C3–H4_Å": 1.11, "forming_H4–O13_Å": 3.25, "bonded": "C to 2 Rh (×2); C to 1 Rh (×4); C to 3 Rh; O to 2 Rh"}, "top": {"eV_against_the_top_on_the_structures_mesh": 0.0, "parting_C3–H4_Å": 1.52, "forming_H4–O13_Å": 1.41, "bonded": "C to 2 Rh (×3); H to 1 Rh; C to 1 Rh (×3); C to 3 Rh; O to 2 Rh"}, "after": {"eV_against_the_top_on_the_structures_mesh": -1.6, "parting_C3–H4_Å": 3.63, "forming_H4–O13_Å": 0.98, "bonded": "C to 2 Rh (×3); C to 1 Rh (×3); C to 3 Rh; O to 2 Rh"}}, "at_the_top": {"bonds_to_the_slab_Å": {"C1–Rh(s)": [2.08, 2.11], "C3–Rh(s)": [2.12, 2.54], "H4–Rh(s)": [1.96], "C5–Rh(s)": [2.3], "C6–Rh(s)": [1.97, 2.44, 2.45], "C7–Rh(s)": [2.44, 2.47], "C9–Rh(s)": [2.18], "C11–Rh(s)": [2.09], "O13–Rh(s)": [2.02, 2.03]}, "own_bonds_Å": {"C1–C3": 1.46, "C3–C5": 1.44, "C5–C6": 1.47, "C6–C7": 1.46, "C7–C9": 1.45, "C5–C11": 1.48, "C9–C11": 1.47}, "bader_charge_e": -1.25, "bader_charges_e": {"C1": -0.23, "C3": -0.22, "C5": -0.07, "C6": -0.18, "C7": -0.11, "C9": -0.1, "C11": -0.1, "O13": -0.83}, "work_function_eV": {"clean": 5.15, "with_it": 4.79}, "d_band_centre_of_the_bonded_atoms_when_clean_eV": -1.73, "largest_move_of_a_slab_atom_Å": 0.16, "wavenumbers_cm-1": "1768i 93 140 182 224 250 284 313 344 377 381 466 490 537 563 601 661 718 734 765 783 842 888 950 1009 1022 1037 1069 1105 1164 1171 1210 1280 1288 1333 2930 3046 3060 3091", "structure_Å": "C1 0.00 0.00 0.69; H2 0.87 -0.29 1.31; C3 -0.43 1.39 0.75; H4 0.54 2.47 1.19; C5 -1.82 1.75 0.94; C6 -2.41 3.04 0.57; C7 -3.75 3.08 1.13; H8 -4.29 4.00 1.35; C9 -4.02 1.82 1.80; H10 -4.72 1.73 2.63; C11 -2.83 0.97 1.67; H12 -2.55 0.27 2.47; O13 1.44 3.53 1.40; Rh(s) 0.32 -0.10 -1.36; Rh(s) -1.09 -1.70 0.06; Rh(s) -1.84 1.63 -1.35; Rh(s) 0.61 2.44 -0.77; Rh(s) -3.93 3.34 -1.32; Rh(s) -1.49 4.27 -0.67; Rh(s) -5.35 1.54 0.09; Rh(s) -3.34 -0.21 0.02; Rh(s) 0.92 4.97 0.08; Rh(s) 2.97 3.26 0.09"}}, "run_times": ["a search for a fragment's poses with the learned potential PET-MAD (84 atoms): 586 s on 16 vCPUs (AMD EPYC).", "a search for a step's saddles with the learned potential PET-MAD (85 atoms): 1,358 s on 16 vCPUs (AMD EPYC).", "rev-vdW-DF2 search for a saddle and its ends in our DFT code, with the learned potential PET-MAD choosing the steps, 2 runs (85 atoms): 610 to 4,475 s each on 16 vCPUs (AMD EPYC, Intel Xeon).", "rev-vdW-DF2 relaxation of a slab in our DFT code (72 atoms): 34 s on 16 vCPUs (AMD EPYC).", "rev-vdW-DF2 single point on a slab in our DFT code, with a search for lower electronic states, 3 runs (72 to 85 atoms): 25 to 768 s each on 16 vCPUs (AMD EPYC, Intel Xeon).", "r²SCAN+rVV10 single point on a slab in our DFT code, with a search for lower electronic states, 2 runs (72 to 85 atoms): 122 to 170 s each on 16 vCPUs (AMD EPYC).", "optB88-vdW single point on a slab in our DFT code, with a search for lower electronic states, 2 runs (72 to 85 atoms): 38 to 61 s each on 16 vCPUs (AMD EPYC).", "RPBE single point on a slab in our DFT code, with a search for lower electronic states, 2 runs (72 to 85 atoms): 29 to 161 s each on 16 vCPUs (AMD EPYC, Intel Xeon).", "searches for saddles and their ends with a learned potential, and not DFT (85 atoms): 26 s on one shared H100.", "rev-vdW-DF2 force constants of an adsorbate by finite differences in our DFT code, 3 runs (85 atoms): 474 to 2,146 s each on 16 vCPUs (AMD EPYC, Intel Xeon)."]}